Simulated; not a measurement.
{"material": "amorphous Si₀.₉Dy₀.₁O₁.₉₅ on monolayer WS₂", "family": "amorphous insulators on monolayer channels", "design": {"channel": "WS2", "host": "Si", "guest": "Dy", "share": 0.1, "nitrogen": 0}, "what": "one periodic stack of amorphous Si₀.₉Dy₀.₁O₁.₉₅ and monolayer WS₂, with two interfaces", "formula": "Dy4W12H8O86S24Si38", "method": "A stack is periodic, with one perfect trigonal prismatic sheet of 12 formula units between the two faces of a film of the insulator. The film was melted and quenched alone by the learned potential PET-MAD, with every mass set to 25 u, and four hydrogens on each face, which extra anions balance (two H₂O in an oxide). Restraints kept it within 21 Å, the anions apart, and each hydrogen on an anion near its face. That potential, with D3's dispersion, laid the sheet on the film and set the stack's height. Then r²SCAN+rVV10 relaxed its atoms for up to about eight steps at Γ, and r²SCAN at one other k-point lined up the sheet and the film's middle by the potentials at their atoms. The insulator's edges are medians over 6 cells of the glass alone, which PET-MAD quenched and r²SCAN relaxed. They are from PBE0 with 1/ε∞ of exact exchange, in one snapshot of PET-MAD's zero-point and 300 K vibrations. The sheet is cut from the 2H crystal, as r²SCAN+rVV10 relaxes that. Its edges are the free sheet's in HSE06, each moved as spin–orbit coupling moves r²SCAN's. The code is our DFT code, but for the crystal, the spin–orbit shifts and the glass's ε∞, which are VASP's.", "check_against_measurements": {"summary": "This method failed its check, against 20 barriers for holes by photoemission on MoS₂ and WS₂ of one or more layers. A change of insulator was 1.31 eV off (root mean square), where 0.5 was allowed and predicting no change gives 1.28. The values were 1.0 eV off, and the worst, one each of TiO₂ and ZnO, 2.5 eV. Three changes of channel on silica were 0.95 eV off, against 0.57. Six conduction edges by internal photoemission were from 0.4 eV too low to 1.4 eV too high. These figures are from before hydrogen was tethered to the anions in the melt. The channel's gap, which the barrier for electrons subtracts, is unchecked, as are the density, the permittivity and the bonds.", "properties": {}}, "known_limit": "Where our DFT code holds a lanthanide's 4f shell in the core, it uses pslibrary's PAW files with an added f projector. That projector was set by agreement with VASP, so a repeat in VASP isn't wholly independent.", "caveats": ["The barriers rest on the dipoles of the film's faces, which the potential and the assumed amount of hydrogen set, and the standard errors leave that out. The potential feels no long-range field, and nothing keeps a film unpolarised. So a stack's barriers are for the film's middle, between faces whose own can differ by 2 eV. An insulator that is grown on a sheet may meet it quite differently, and its screening of the sheet's gap isn't included.", "A stack has a gap if r²SCAN gives it over 0.3 eV at its one k-point. The others are averaged in, and the mean is unsound if they are the majority.", "The learned potential treated Dy as Y. DFT has Dy with its 4f shell in the core, so the edges leave out any 4f levels.", "By our own rule, a cell is partly crystallised if its cations' strongest Bragg peak is over half a perfect crystal's. Glassy ones have 0.15 to 0.4 of it, and some lie between.", "The hybrid's gaps of these glasses can miss those of real films by about 2 eV either way. Silica's is 9.9 eV against a measured 8.9 (Afanas'ev and Stesmans, 2000).", "The quick quench leaves defects in some films, such as molecules of water, or silicon with under four anions."], "against_photoemission": "This very pair wasn't compared. In the check's SiO₂ on monolayer WS₂, the barrier for holes is 0.97 eV above one group's measured value. In the check's SiO₂ on multilayer WS₂, the insulator's conduction edge over the channel's valence edge is 0.59 eV above one group's measured value, and the barrier for holes is 0.85 eV above one group's measured value. This design may miss by another amount.", "this_stack": {"electron_barrier_ev": 2.017, "hole_barrier_ev": 4.761, "r2scan_gap_at_one_k_point_ev": 2.491}, "mean_of_all_stacks": {"electron_barrier_ev": 2.61, "hole_barrier_ev": 4.168, "percent_with_a_gap": 100.0}, "partly_crystallised": false, "strongest_bragg_peak_of_the_cations": 0.164, "closest_pair_across_without_hydrogen": {"atoms": "S–O", "angstrom": 3.02}, "hydrogens_on_no_anion": 0, "oxygens_with_two_or_more_hydrogens": 0, "silicons_with_under_four_anions": 0, "quench_ps": 13.8, "structure_from_learned_potential": {"lattice_angstrom": [[10.97, 0.0, 0.0], [-5.485, 9.5, 0.0], [0.0, 0.0, 29.072]], "sites_fractional": [["W", 0.1669, 0.6707, 0.0508], ["S", 0.8307, 0.3349, 0.9982], ["S", 0.8342, 0.3375, 0.1054], ["W", 0.3325, 0.0031, 0.0519], ["S", 0.9985, 0.6691, 0.9976], ["S", 0.0002, 0.6698, 0.1047], ["W", 0.1655, 0.1697, 0.0516], ["S", 0.8323, 0.8365, 0.9978], ["S", 0.8329, 0.8365, 0.1054], ["W", 0.3328, 0.5032, 0.0508], ["S", 0.999, 0.1695, 0.9976], ["S", 0.9996, 0.1714, 0.1052], ["W", 0.4999, 0.8368, 0.0516], ["S", 0.166, 0.5031, 0.997], ["S", 0.1661, 0.5047, 0.1033], ["W", 0.4988, 0.3368, 0.0522], ["S", 0.1666, 0.0033, 0.9979], ["S", 0.1652, 0.0029, 0.1053], ["W", 0.6661, 0.67, 0.0516], ["S", 0.3329, 0.3359, 0.9978], ["S", 0.3312, 0.3376, 0.1053], ["W", 0.8328, 0.003, 0.0518], ["S", 0.4999, 0.6704, 0.9976], ["S", 0.4982, 0.6692, 0.1051], ["W", 0.6659, 0.1696, 0.0524], ["S", 0.334, 0.8381, 0.9977], ["S", 0.3321, 0.8358, 0.1051], ["W", 0.8321, 0.5026, 0.0516], ["S", 0.4996, 0.1705, 0.9992], ["S", 0.4988, 0.1698, 0.1059], ["W", 0.9988, 0.8365, 0.0513], ["S", 0.6654, 0.5023, 0.9982], ["S", 0.6665, 0.5038, 0.1055], ["W", 0.9992, 0.3362, 0.051], ["S", 0.6664, 0.0045, 0.9982], ["S", 0.6663, 0.0032, 0.1058], ["O", 0.3448, 0.7013, 0.3203], ["Si", 0.7032, 0.9279, 0.6242], ["O", 0.6654, 0.7785, 0.6025], ["Si", 0.0055, 0.8613, 0.534], ["O", 0.165, 0.6361, 0.519], ["O", 0.122, 0.5992, 0.2629], ["Si", 0.0242, 0.5341, 0.8522], ["O", 0.493, 0.6608, 0.5276], ["Si", 0.8284, 0.449, 0.4615], ["Si", 0.2829, 0.7555, 0.4164], ["O", 0.1425, 0.6097, 0.4297], ["O", 0.9289, 0.8204, 0.6625], ["Si", 0.0499, 0.9391, 0.6953], ["O", 0.0493, 0.4177, 0.8256], ["Dy", 0.5877, 0.8362, 0.4655], ["O", 0.6771, 0.4656, 0.3373], ["Si", 0.6373, 0.9202, 0.7233], ["Si", 0.2201, 0.239, 0.6476], ["O", 0.5953, 0.1658, 0.8121], ["Si", 0.8231, 0.4586, 0.3553], ["O", 0.1626, 0.4521, 0.1949], ["O", 0.483, 0.7935, 0.7108], ["O", 0.5258, 0.1932, 0.3162], ["Si", 0.7143, 0.1706, 0.7795], ["Si", 0.1206, 0.5198, 0.477], ["O", 0.6018, 0.9986, 0.3367], ["Si", 0.7261, 0.3524, 0.5536], ["O", 0.1613, 0.8842, 0.7002], ["O", 0.1083, 0.8022, 0.7921], ["O", 0.6087, 0.7624, 0.3489], ["O", 0.7377, 0.9501, 0.6782], ["O", 0.3929, 0.3319, 0.5314], ["O", 0.1168, 0.2447, 0.608], ["O", 0.9899, 0.8693, 0.2957], ["O", 0.1263, 0.092, 0.6735], ["Si", 0.3751, 0.4674, 0.2905], ["O", 0.8913, 0.8422, 0.4954], ["O", 0.0609, 0.6694, 0.6344], ["Si", 0.9154, 0.6168, 0.6061], ["Si", 0.797, 0.1181, 0.5437], ["O", 0.9645, 0.1903, 0.5305], ["O", 0.6875, 0.9897, 0.5159], ["O", 0.3119, 0.3936, 0.8576], ["Si", 0.4567, 0.3541, 0.5821], ["O", 0.9158, 0.6392, 0.7302], ["O", 0.0728, 0.3086, 0.7488], ["Si", 0.83, 0.668, 0.6886], ["O", 0.1276, 0.1297, 0.8291], ["O", 0.9402, 0.335, 0.2453], ["O", 0.6818, 0.1343, 0.2624], ["O", 0.321, 0.5454, 0.7506], ["Si", 0.9441, 0.6826, 0.7851], ["O", 0.1467, 0.8681, 0.5134], ["O", 0.3523, 0.2463, 0.6213], ["O", 0.3376, 0.7761, 0.784], ["O", 0.8398, 0.9693, 0.3301], ["O", 0.9158, 0.5577, 0.8203], ["Si", 0.4143, 0.8494, 0.6031], ["Si", 0.8038, 0.8144, 0.7578], ["Si", 0.3364, 0.6946, 0.7377], ["O", 0.8397, 0.1517, 0.8053], ["O", 0.3923, 0.9472, 0.2763], ["O", 0.112, 0.1435, 0.3083], ["Si", 0.8136, 0.7221, 0.4545], ["Si", 0.5398, 0.0583, 0.2966], ["Si", 0.0138, 0.128, 0.5726], ["O", 0.642, 0.6568, 0.4573], ["O", 0.5946, 0.3369, 0.5821], ["O", 0.79, 0.5632, 0.6455], ["O", 0.9107, 0.019, 0.2423], ["Si", 0.1825, 0.7708, 0.6705], ["Si", 0.9608, 0.306, 0.7848], ["O", 0.8417, 0.0517, 0.5944], ["O", 0.2638, 0.3625, 0.6846], ["O", 0.8335, 0.34, 0.3251], ["O", 0.3502, 0.8395, 0.4665], ["O", 0.836, 0.7381, 0.7999], ["O", 0.8707, 0.4835, 0.5731], ["O", 0.8666, 0.7874, 0.4052], ["O", 0.3973, 0.6937, 0.6061], ["O", 0.7456, 0.2188, 0.5631], ["O", 0.3402, 0.9581, 0.8413], ["O", 0.5204, 0.1261, 0.8995], ["O", 0.5796, 0.9624, 0.6126], ["Si", 0.9699, 0.0056, 0.2924], ["O", 0.4058, 0.225, 0.8393], ["Si", 0.5104, 0.6566, 0.5826], ["O", 0.2611, 0.8429, 0.3787], ["O", 0.4507, 0.3728, 0.2815], ["O", 0.4014, 0.5078, 0.346], ["O", 0.8356, 0.3268, 0.7601], ["Dy", 0.4209, 0.4805, 0.4818], ["Si", 0.1097, 0.4562, 0.2474], ["O", 0.2071, 0.6698, 0.7051], ["Si", 0.2407, 0.3797, 0.7386], ["Si", 0.4357, 0.6702, 0.3543], ["O", 0.3235, 0.8698, 0.6419], ["O", 0.7011, 0.3603, 0.4985], ["Si", 0.5799, 0.3492, 0.2966], ["Si", 0.2869, 0.2631, 0.8249], ["O", 0.9321, 0.7405, 0.5723], ["Si", 0.7947, 0.3004, 0.2704], ["O", 0.2166, 0.4493, 0.4768], ["O", 0.3049, 0.3048, 0.7704], ["O", 0.3689, 0.8796, 0.5537], ["O", 0.9431, 0.6166, 0.3453], ["Dy", 0.8154, 0.7243, 0.3382], ["Si", 0.6972, 0.9387, 0.3576], ["Dy", 0.1985, 0.7804, 0.3071], ["O", 0.2073, 0.4031, 0.2783], ["O", 0.6352, 0.0601, 0.7381], ["O", 0.7182, 0.6928, 0.7177], ["Si", 0.2413, 0.8075, 0.8185], ["O", 0.7898, 0.4041, 0.4084], ["O", 0.703, 0.8785, 0.7668], ["O", 0.951, 0.4175, 0.4788], ["O", 0.4937, 0.5103, 0.6], ["O", 0.4657, 0.6042, 0.2572], ["O", 0.7118, 0.9637, 0.4115], ["O", 0.4073, 0.7059, 0.4081], ["O", 0.8645, 0.6094, 0.4677], ["O", 0.9617, 0.9346, 0.7408], ["Si", 0.4651, 0.1192, 0.8474], ["O", 0.1727, 0.6817, 0.8569], ["Si", 0.2529, 0.8055, 0.5138], ["O", 0.9579, 0.4722, 0.902], ["O", 0.0537, 0.0113, 0.5603], ["O", 0.7021, 0.3789, 0.2573], ["H", 0.4398, 0.6758, 0.2627], ["H", 0.8518, 0.0611, 0.2419], ["H", 0.1307, 0.2335, 0.2957], ["H", 0.2632, 0.4967, 0.1918], ["H", 0.9697, 0.5398, 0.9254], ["H", 0.0878, 0.1009, 0.8593], ["H", 0.2444, 0.4247, 0.8538], ["H", 0.5951, 0.2151, 0.9103]]}, "structure_after_r2scan": {"lattice_angstrom": [[10.97, 0.0, 0.0], [-5.485, 9.5, 0.0], [0.0, 0.0, 29.072]], "sites_fractional": [["W", 0.1445, 0.7217, 0.0532], ["S", 0.8104, 0.3875, 1.0], ["S", 0.8111, 0.3876, 0.1078], ["W", 0.311, 0.0545, 0.0535], ["S", 0.977, 0.7207, 0.9994], ["S", 0.9781, 0.7215, 0.1074], ["W", 0.1439, 0.2209, 0.0536], ["S", 0.8108, 0.8878, 0.9996], ["S", 0.8111, 0.8878, 0.1076], ["W", 0.3108, 0.5546, 0.0534], ["S", 0.9777, 0.2212, 0.9996], ["S", 0.9775, 0.2211, 0.1077], ["W", 0.4775, 0.8878, 0.0535], ["S", 0.1443, 0.5546, 0.9994], ["S", 0.1444, 0.556, 0.1071], ["W", 0.4781, 0.3879, 0.0536], ["S", 0.1443, 0.0546, 0.9995], ["S", 0.1441, 0.0542, 0.1075], ["W", 0.6443, 0.7211, 0.0536], ["S", 0.311, 0.3876, 0.9996], ["S", 0.3115, 0.3879, 0.1072], ["W", 0.8111, 0.0546, 0.0536], ["S", 0.4777, 0.7211, 0.9995], ["S", 0.4774, 0.721, 0.1075], ["W", 0.644, 0.2207, 0.0538], ["S", 0.3115, 0.8884, 0.9993], ["S", 0.3108, 0.8877, 0.1074], ["W", 0.8108, 0.5545, 0.0538], ["S", 0.4778, 0.2215, 0.9998], ["S", 0.4774, 0.2208, 0.1077], ["W", 0.9775, 0.8878, 0.0535], ["S", 0.6444, 0.5544, 0.9997], ["S", 0.6444, 0.5546, 0.1077], ["W", 0.9779, 0.3878, 0.0537], ["S", 0.6444, 0.0545, 0.9997], ["S", 0.6442, 0.054, 0.1077], ["O", 0.3479, 0.6756, 0.3206], ["Si", 0.7067, 0.9143, 0.623], ["O", 0.6683, 0.7647, 0.6013], ["Si", 0.0096, 0.8474, 0.5319], ["O", 0.1708, 0.622, 0.5188], ["O", 0.1258, 0.5702, 0.2625], ["Si", 0.0262, 0.5212, 0.8496], ["O", 0.4972, 0.643, 0.5263], ["Si", 0.8351, 0.4341, 0.4622], ["Si", 0.2884, 0.7351, 0.4155], ["O", 0.1478, 0.5906, 0.4295], ["O", 0.9313, 0.8119, 0.6616], ["Si", 0.0528, 0.9313, 0.694], ["O", 0.0536, 0.4145, 0.8183], ["Dy", 0.591, 0.8165, 0.4651], ["O", 0.6827, 0.4424, 0.3377], ["Si", 0.6395, 0.91, 0.7221], ["Si", 0.2216, 0.2284, 0.645], ["O", 0.5911, 0.1613, 0.8074], ["Si", 0.8294, 0.4376, 0.3555], ["O", 0.1611, 0.4176, 0.1948], ["O", 0.4855, 0.7808, 0.7102], ["O", 0.5313, 0.1682, 0.318], ["Si", 0.7119, 0.1642, 0.776], ["Si", 0.1265, 0.5036, 0.4775], ["O", 0.6043, 0.9716, 0.3382], ["Si", 0.7308, 0.3389, 0.5539], ["O", 0.1656, 0.8779, 0.6981], ["O", 0.1123, 0.7937, 0.7916], ["O", 0.6135, 0.737, 0.3488], ["O", 0.7403, 0.9385, 0.677], ["O", 0.4016, 0.32, 0.5305], ["O", 0.1201, 0.2329, 0.6045], ["O", 0.0159, 0.8625, 0.3022], ["O", 0.1262, 0.0834, 0.6716], ["Si", 0.3809, 0.4415, 0.2909], ["O", 0.8972, 0.8293, 0.4927], ["O", 0.0652, 0.6625, 0.6329], ["Si", 0.9182, 0.6065, 0.6053], ["Si", 0.7978, 0.1024, 0.5422], ["O", 0.9636, 0.1715, 0.5277], ["O", 0.6851, 0.9744, 0.515], ["O", 0.3619, 0.4188, 0.8502], ["Si", 0.4618, 0.3411, 0.5816], ["O", 0.9197, 0.6322, 0.7298], ["O", 0.067, 0.2953, 0.7431], ["Si", 0.8337, 0.66, 0.6882], ["O", 0.1286, 0.1651, 0.8346], ["O", 0.9451, 0.3032, 0.2481], ["O", 0.6849, 0.1082, 0.2643], ["O", 0.3171, 0.5316, 0.7485], ["Si", 0.9474, 0.6751, 0.7849], ["O", 0.1507, 0.8527, 0.512], ["O", 0.354, 0.2324, 0.62], ["O", 0.3386, 0.7627, 0.7832], ["O", 0.8416, 0.9411, 0.3279], ["O", 0.9165, 0.5495, 0.8201], ["Si", 0.4185, 0.837, 0.6017], ["Si", 0.8078, 0.8077, 0.7571], ["Si", 0.3374, 0.6833, 0.7365], ["O", 0.8371, 0.1467, 0.8025], ["O", 0.3968, 0.9226, 0.2769], ["O", 0.1157, 0.1321, 0.3297], ["Si", 0.8189, 0.7047, 0.4532], ["Si", 0.5435, 0.0324, 0.298], ["Si", 0.0164, 0.1132, 0.57], ["O", 0.6479, 0.6398, 0.457], ["O", 0.5992, 0.3228, 0.5827], ["O", 0.7942, 0.5552, 0.645], ["O", 0.9794, 0.0381, 0.2483], ["Si", 0.1869, 0.7634, 0.669], ["Si", 0.959, 0.2977, 0.7801], ["O", 0.8451, 0.0364, 0.5927], ["O", 0.2647, 0.3538, 0.6813], ["O", 0.838, 0.3154, 0.3268], ["O", 0.3548, 0.8221, 0.4653], ["O", 0.8408, 0.7325, 0.7992], ["O", 0.8743, 0.4711, 0.5734], ["O", 0.8697, 0.7623, 0.403], ["O", 0.401, 0.6808, 0.6045], ["O", 0.7518, 0.2059, 0.5631], ["O", 0.347, 0.9462, 0.8406], ["O", 0.5275, 0.1274, 0.8963], ["O", 0.5841, 0.9496, 0.6111], ["Si", 0.9973, 0.9999, 0.3009], ["O", 0.3912, 0.2034, 0.8364], ["Si", 0.5135, 0.642, 0.5815], ["O", 0.2675, 0.8219, 0.3774], ["O", 0.4556, 0.3458, 0.2827], ["O", 0.4056, 0.4835, 0.3464], ["O", 0.8331, 0.3183, 0.7552], ["Dy", 0.4269, 0.4628, 0.4796], ["Si", 0.1146, 0.4271, 0.2475], ["O", 0.2093, 0.6618, 0.7038], ["Si", 0.2359, 0.3666, 0.7352], ["Si", 0.4405, 0.6462, 0.3542], ["O", 0.329, 0.8595, 0.6405], ["O", 0.7063, 0.3465, 0.4988], ["Si", 0.5855, 0.3236, 0.2977], ["Si", 0.2944, 0.2696, 0.8231], ["O", 0.9327, 0.7277, 0.5706], ["Si", 0.7994, 0.273, 0.2722], ["O", 0.2228, 0.4337, 0.4781], ["O", 0.2965, 0.2891, 0.7673], ["O", 0.3735, 0.8673, 0.5523], ["O", 0.9492, 0.5945, 0.3438], ["Dy", 0.8251, 0.7048, 0.3356], ["Si", 0.7027, 0.9129, 0.3575], ["Dy", 0.2021, 0.7549, 0.3062], ["O", 0.2133, 0.3762, 0.279], ["O", 0.6342, 0.0491, 0.7355], ["O", 0.7225, 0.6857, 0.717], ["Si", 0.2444, 0.7964, 0.8181], ["O", 0.7969, 0.3884, 0.4092], ["O", 0.7073, 0.8721, 0.7658], ["O", 0.9568, 0.4023, 0.48], ["O", 0.4972, 0.4965, 0.5999], ["O", 0.4749, 0.5766, 0.2574], ["O", 0.7214, 0.9387, 0.4114], ["O", 0.4129, 0.6852, 0.4081], ["O", 0.8717, 0.5949, 0.4684], ["O", 0.966, 0.9274, 0.7397], ["Si", 0.4651, 0.111, 0.845], ["O", 0.1738, 0.6691, 0.8559], ["Si", 0.2579, 0.7909, 0.5124], ["O", 0.9596, 0.4429, 0.8975], ["O", 0.0587, 0.9981, 0.5581], ["O", 0.708, 0.3526, 0.2586], ["H", 0.4473, 0.6478, 0.259], ["H", 0.9466, 0.1036, 0.2426], ["H", 0.1375, 0.2223, 0.3167], ["H", 0.2565, 0.4378, 0.1906], ["H", 0.9654, 0.4962, 0.9245], ["H", 0.0976, 0.1478, 0.866], ["H", 0.3168, 0.4743, 0.8472], ["H", 0.6098, 0.2135, 0.9053]]}, "definitions": "The barrier for holes is the channel's valence edge less the insulator's, and that for electrons is the insulator's conduction edge less the channel's. By our own rule, the glass's valence edge passes over one filled level for every 20 anions, which in oxides usually puts it 0.2 to 0.7 eV under the highest, and with nitrogen can put it further. Its conduction edge passes over up to as many empty levels that are spread over fewer than ten atoms.", "run_times": ["r²SCAN and HSE06 on the channel in our DFT code, 2 runs (3 to 12 atoms): 22 to 28 s each on 16 vCPUs (AMD EPYC, Intel Xeon).", "melt, quench and vibrations of the glass with PET-MAD, 6 runs (115 atoms): 2,038 to 2,723 s each on 4 vCPUs (AMD EPYC).", "r²SCAN relaxation of the glass in our DFT code, 6 runs (115 atoms): 139 to 423 s each on 16 vCPUs (AMD EPYC, Intel Xeon).", "levels of the glass in our DFT code, once with HSE06 and twice with dielectric-dependent PBE0, 6 runs (115 atoms): 228 to 382 s each on 16 vCPUs (AMD EPYC, Intel Xeon).", "melt and quench of the film with PET-MAD, 16 runs (136 atoms): 993 to 2,637 s each on 4 vCPUs (AMD EPYC, Intel Xeon).", "relaxation of the sheet on the film with PET-MAD and D3, 16 runs (172 atoms): 380 to 764 s each on 4 vCPUs (AMD EPYC, Intel Xeon).", "r²SCAN+rVV10 relaxation of the stack in our DFT code, 16 runs (172 atoms): 60 to 128 s each on 16 vCPUs (AMD EPYC, Intel Xeon)."]}